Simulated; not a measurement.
{"formula": "TlPuSn2Cl8", "space_group": "P-1", "property": "electric field gradients and quadrupole couplings", "method": {"name": "r²SCAN+U (U = 1 eV on Pu)", "program": "dft", "known_error": "In our tests on 74 crystals, none a known magnet or with a U, 83 quadrupole couplings lay typically 10% from the measured ones, but small ones can be far off, and in four salts with nearly degenerate d orbitals Fe's Mössbauer splittings were mostly 1.6 to 3 times too large."}, "notes": ["The gradients are for atoms at rest. Vzz is the tensor's principal value of largest size. A coupling is the size of eQVzz/h, for the isotope's tabulated quadrupole moment Q (Stone, IAEA, INDC(NDS)-0833, 2021). A site's number counts its element's sites in the structure's order.", "Spin–orbit coupling is left out, which can move the gradients at and beside Tl, Pu and Sn. In our tests it moved some heavy elements' by next to nothing, and Bi's in Bi₂Se₃ by over half.", "We haven't compared a gradient at Tl with measurement, so the known error doesn't cover it.", "The gradients are those of the magnetic state, whose order, uneven filling of the orbitals or slight distortion can give a site a gradient or an asymmetry that the structure's symmetry forbids. Where it makes a site's atoms differ, the largest is given. An NQR line leaves out the hyperfine field of that order, which would split it.", "The remaining notes are on the crystal's structure and ground state.", "With spin–orbit coupling a gap in r²SCAN+U is usually too narrow, so it needn't be nearer the real one than the gap without.", "r²SCAN+U can choose the wrong magnetic order, or give one to a crystal that really has none."], "caution": "The crystal's structure or ground state is in some doubt; see the notes after the results.", "values": {"sites": {"Tl": {"Vzz_1e21_V_per_m2": -7.8, "asymmetry": 0.52}, "Pu": {"Vzz_1e21_V_per_m2": null}, "Sn": {"Vzz_1e21_V_per_m2": -15.2, "asymmetry": 0.26}, "Cl1": {"Vzz_1e21_V_per_m2": 6.76, "asymmetry": 0.76, "Vzz_axis": "at 23° to its shortest bond (to Pu)", "isotope": "35Cl", "quadrupole_coupling_size_MHz": 13.4, "highest_NQR_line_MHz": 7.3}, "Cl2": {"Vzz_1e21_V_per_m2": 9.88, "asymmetry": 0.48, "Vzz_axis": "towards a neighbouring Sn", "isotope": "35Cl", "quadrupole_coupling_size_MHz": 19.5, "highest_NQR_line_MHz": 10.1}, "Cl3": {"Vzz_1e21_V_per_m2": 6.7, "asymmetry": 0.79, "Vzz_axis": "at 33° to its shortest bond (to Pu)", "isotope": "35Cl", "quadrupole_coupling_size_MHz": 13.2, "highest_NQR_line_MHz": 7.28}, "Cl4": {"Vzz_1e21_V_per_m2": 11.6, "asymmetry": 0.17, "Vzz_axis": "towards a neighbouring Sn", "isotope": "35Cl", "quadrupole_coupling_size_MHz": 22.9, "highest_NQR_line_MHz": 11.5}}}, "structure": {"cell": {"a": 6.207, "b": 6.812, "c": 9.25, "alpha": 85.74, "beta": 87.62, "gamma": 89.23}, "sites": [["Tl", "1a", 0, 0, 0], ["Pu", "1b", 0, 0, 0.5], ["Sn", "2i", 0.5129, 0.4961, 0.2475], ["Cl", "2i", 0.2208, 0.8234, 0.2852], ["Cl", "2i", 0.2554, 0.3352, 0.4598], ["Cl", "2i", 0.2662, 0.8695, 0.7164], ["Cl", "2i", 0.2645, 0.3745, 0.0662]], "relaxed_in": "r²SCAN+U (U = 1 eV on Pu)", "starting_structure": "a calculated one from the Alexandria database"}, "ground_state": {"method": "r²SCAN+U", "program": "dft", "energy_above_hull_meV_per_atom": 45, "magnetic_order": "ferromagnetic", "kind_of_order_is_decided_in_this_method": false}, "notes_on_the_results": {"notes": ["In 10²¹ V/m², Vzz comes out as +14.0 (asymmetry 0.62) at Pu. That isn't given as a value, since the f shell may be partly filled, and this calculation can't be relied on for which of its orbitals are filled.", "By Löwdin's projections, Cl1's p orbital along the axis of Vzz holds 1.72 electrons, and the two across it 1.85 each on average; Cl2's p orbital along the axis of Vzz holds 1.68 electrons, and the two across it 1.87 each on average; Cl4's p orbital along the axis of Vzz holds 1.65 electrons, and the two across it 1.90 each on average. These counts move charge from anions to cations, so they compare only between sites with like neighbours, and to about 0.03 electron. In our tests such counts followed large changes of a gradient, but not always those of about 10%.", "The remaining notes are on the crystal's structure and ground state.", "The ground state's moments on plutonium are the spins alone, without the orbital moments that spin–orbit coupling brings. The real moments on plutonium, and their order, may be quite different, or they may vanish.", "The magnetic order is undecided, since the lowest states are too close to rank with confidence.", "The electrons with a U may settle in several states, and this is the lowest that a search found in this cell."]}, "run_times": {"this_property": ["r²SCAN+U single point with electric field gradients (12 atoms, 96 k-points, spin-polarised): 54 s on 16 vCPUs (Intel Xeon).", "r²SCAN+U single point (12 atoms, 96 k-points, spin-polarised): 72 s on 16 vCPUs (Intel Xeon).", "Together these used 34 vCPU-minutes."]}}